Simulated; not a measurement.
{"material": "Ni₃Sn₄ on InGaAs₂(001)", "family": "metallic compounds on III–V and II–VI semiconductors", "design": {"semiconductor": "InGaAs2", "face": "(001)", "contact": "Ni3Sn4"}, "name": "Ni₃Sn₄ on InGaAs₂(001)", "semiconductor": "InGaAs2", "semiconductor_face": "(001)", "contact": "Ni3Sn4", "contact_structure": "relaxed from COD 2106093", "contact_space_group": "C2/m", "spin": "none, so any magnetic order is left out", "terminating_element": null, "segregated_element": null, "method": "Periodic cells of alternating semiconductor and contact, each with two interfaces and its own orientation of the contact, which takes the strain. The learned potential PET-MAD chose each cell's endings and arrangement. Our DFT code then relaxed all but the semiconductor's middle in r²SCAN (PAW, 480 eV). A barrier joins r²SCAN's Fermi level to the bulk's HSE06 band edges through the electrostatic potential in that middle, with spin–orbit coupling in the valence edge. It and the interface energy are means of the cell's two interfaces. The interface energy is against the bulk semiconductor and the strained contact, whose strain energy is the learned potential's, at the chemical potentials given, which are in the middle of any range that is left free, and against the pure element for any added atoms. That with no reservoir has each cell at the potentials that favour it least, of those that the two crystals allow with the difference between the two mixed elements held as given. A relaxation has settled once its forces are under 0.12 eV/Å and the next step promises under 0.03 eV, or once they are under 0.35 eV/Å and two steps have gained under 0.03 eV.", "check_against_measurements": {"summary": "This method failed its comparison with measurements on such contacts. Against 47 published barriers of cleanly laid contacts on III–V crystals, nearly all pure metals and two on an antimony-covered face, it was 0.30 eV off (root mean square), and 0.19 eV too low on average. The difference between two contacts on one crystal was 0.22 eV off, which is worse than the 0.17 eV of predicting none, though the difference between two semiconductors under one metal did beat that. These compounds, the ordered alloys and interface energies are unchecked. So these values are this method's, and aren't known to be a real contact's.", "properties": {}}, "notes": ["arsenic's chemical potential is against its layers as r²SCAN relaxed them, which lie much further apart than in grey arsenic", "every interface is clean and at 0 K; the search lets the outer 3 to 4 Å of each crystal mix, which for a reactive metal can take up most or all of the contact, as that may be only 11 Å thick", "the search is short and can miss the lowest arrangement, and the barriers have no image lowering or band bending", "the k-mesh is shifted to leave out the zone's centre, so states at a band's very edge aren't sampled; a negative barrier means that the Fermi level lies in the band, and its size is rough", "VASP supplied the band edges' small steps from the k-mesh to the true extrema, and the spin–orbit shift", "the two mixed elements' chemical potentials differ as the energies of formation of InAs and GaAs do, or as nearly as the contact allows", "InGaAs₂ is an ordered crystal, which stands for the alloy with equal parts"], "caution": "Some of these results are doubtful; see the notes after them.", "electron_barrier_eV": 0.01, "hole_barrier_eV": 0.51, "hse06_band_gap_eV": 0.52, "interface_energy_J_per_m2": 0.94, "interface_energy_with_no_reservoir_J_per_m2": 1.09, "values_are": "means over the cells", "cells_without_a_result": 0, "barrier_standard_error_eV": 0.07, "barrier_standard_error_is": "from the 0.14 eV by which such a contact's cells usually scatter", "chemical_potentials_against_the_elements_eV": {"In": -0.36, "Ga": -0.49, "As": -0.36, "Ni": -0.29, "Sn": -0.21}, "cells": [{"contact_face": "(001)", "contact_strains_percent": [2.4, 2.3], "area_angstrom2": 103.5, "formula": "As45Ga23In24Ni35Sn48", "electron_barrier_eV": -0.05, "hole_barrier_eV": 0.57, "interface_energy_J_per_m2": 0.75, "k_mesh": [4, 2, 1], "largest_force_eV_per_angstrom": 0.028, "relaxation_settled": true, "thickest_mixed_layer_angstrom": 2.5, "contact_atoms": 83, "contact_atoms_over_3.6_angstrom_from_the_semiconductors": 59, "structure_from_the_learned_potential": {"lattice_angstrom": [[8.308, 0.0, 0.0], [0.0, 12.462, 0.0], [2.095, 2.237, 38.337]], "species": ["Sn", "Sn", "Sn", "Sn", "Sn", "Sn", "Sn", "Sn", "Ni", "Ni", "Ni", "Ni", "Sn", "Sn", "Sn", "Sn", "Sn", "Sn", "Sn", "Sn", "Ni", "Ni", "Ni", "In", "In", "In", "In", "In", "In", "As", "As", "As", "As", "As", "As", "Ga", "Ga", "Ga", "Ga", "Ga", "Ga", "As", "As", "As", "As", "As", "As", "In", "In", "In", "In", "In", "In", "As", "As", "As", "As", "As", "As", "Ga", "Ga", "Ga", "Ga", "Ga", "Ga", "As", "As", "As", "As", "As", "As", "In", "In", "In", "In", "In", "In", "As", "As", "As", "As", "As", "As", "Ga", "Ga", "Ga", "Ga", "Ga", "Ga", "As", "As", "As", "As", "As", "As", "In", "In", "In", "In", "In", "In", "As", "As", "As", "As", "As", "As", "Ga", "Ga", "Ga", "Sn", "Ga", "Ga", "As", "As", "Sn", "Sn", "Sn", "Ni", "Ni", "As", "Ni", "Ni", "Sn", "Sn", "Sn", "Sn", "Ni", "Ni", "Ni", "Ni", "Sn", "Sn", "Sn", "Sn", "Sn", "Sn", "Sn", "Sn", "Ni", "Ni", "Ni", "Ni", "Ni", "Ni", "Ni", "Ni", "Sn", "Sn", "Sn", "Sn", "Sn", "Sn", "Sn", "Sn", "Ni", "Ni", "Ni", "Ni", "Sn", "Sn", "Sn", "Sn", "Sn", "Sn", "Sn", "Sn", "Ni", "Ni", "Ni", "Ni", "Ni", "Ni", "Ni", "Ni"], "cartesian_positions_angstrom": [[8.316, 7.105, -15.431], [4.161, 7.108, -15.406], [6.213, 0.841, -15.346], [2.109, 0.842, -15.343], [6.24, 4.164, -14.819], [2.081, 4.164, -14.82], [8.315, 10.442, -14.812], [4.162, 10.353, -14.443], [8.313, 0.398, -13.857], [6.253, 6.538, -13.896], [2.067, 6.538, -13.895], [4.161, 0.385, -13.776], [4.161, 2.782, -12.907], [8.317, 2.754, -12.902], [1.874, 8.838, -12.828], [6.457, 8.837, -12.823], [4.162, 5.963, -12.489], [8.315, 5.986, -12.463], [2.028, 0.137, -12.256], [6.294, 0.134, -12.256], [0.016, 10.706, -12.323], [6.246, 4.34, -12.248], [2.08, 4.342, -12.248], [6.246, 2.422, -10.359], [2.07, 2.424, -10.358], [6.348, 10.398, -10.365], [1.967, 10.397, -10.361], [6.238, 5.544, -10.026], [2.068, 5.544, -10.026], [4.157, 10.396, -8.858], [4.158, 2.142, -8.731], [8.312, 2.132, -8.703], [8.309, 10.364, -8.623], [8.308, 6.23, -8.568], [4.154, 6.233, -8.597], [0.003, 0.05, -7.311], [8.312, 4.124, -7.227], [8.313, 8.32, -7.227], [4.158, 12.493, -7.393], [4.158, 4.128, -7.237], [4.159, 8.375, -7.342], [6.218, 0.001, -5.967], [6.233, 4.149, -5.895], [6.211, 8.316, -5.933], [2.098, 12.463, -5.967], [2.084, 4.149, -5.895], [2.108, 8.316, -5.933], [6.231, 10.385, -4.323], [6.231, 2.077, -4.323], [6.231, 6.231, -4.323], [2.077, 10.385, -4.323], [2.077, 2.077, -4.323], [2.077, 6.231, -4.323], [0.0, 10.385, -2.726], [8.308, 2.077, -2.726], [8.308, 6.231, -2.726], [4.154, 10.385, -2.726], [4.154, 2.077, -2.726], [4.154, 6.231, -2.726], [0.0, 0.0, -1.363], [8.308, 4.154, -1.363], [8.308, 8.308, -1.363], [4.154, 12.462, -1.363], [4.154, 4.154, -1.363], [4.154, 8.308, -1.363], [6.231, 0.0, 0.0], [6.231, 4.154, 0.0], [6.231, 8.308, 0.0], [2.077, 12.462, 0.0], [2.077, 4.154, 0.0], [2.077, 8.308, 0.0], [6.231, 10.385, 1.597], [6.231, 2.077, 1.597], [6.231, 6.231, 1.597], [2.077, 10.385, 1.597], [2.077, 2.077, 1.597], [2.077, 6.231, 1.597], [0.0, 10.385, 3.195], [8.308, 2.077, 3.195], [8.308, 6.231, 3.195], [4.154, 10.385, 3.195], [4.154, 2.077, 3.195], [4.154, 6.231, 3.195], [0.0, 0.0, 4.557], [8.308, 4.154, 4.557], [8.308, 8.308, 4.557], [4.154, 12.462, 4.557], [4.154, 4.154, 4.557], [4.154, 8.308, 4.557], [6.231, -0.057, 5.932], [6.232, 4.15, 5.947], [6.23, 8.337, 5.944], [2.074, 12.411, 5.94], [2.078, 4.199, 5.905], [2.077, 8.306, 5.91], [2.072, 2.097, 7.417], [6.205, 2.019, 7.486], [2.085, 6.267, 7.53], [6.225, 6.26, 7.521], [2.06, 10.317, 7.57], [6.2, 10.378, 7.62], [4.115, 2.024, 9.051], [8.321, 2.067, 9.04], [8.308, 6.355, 9.136], [4.157, 6.34, 9.158], [8.3, 10.284, 9.266], [4.112, 10.323, 9.265], [8.324, 4.183, 10.27], [4.152, 4.149, 10.283], [3.584, 12.471, 10.422], [0.835, 0.037, 10.582], [4.137, 8.306, 10.769], [0.016, 8.282, 10.772], [6.253, 4.049, 11.665], [2.072, 4.06, 11.684], [4.206, 0.546, 12.956], [6.25, 6.506, 13.046], [2.097, 6.517, 13.053], [4.173, 8.141, 13.038], [8.324, 8.148, 13.04], [8.347, 0.648, 13.079], [2.008, 2.221, 13.183], [6.35, 2.22, 13.173], [6.253, 9.891, 13.514], [2.091, 9.914, 13.514], [4.179, 3.603, 13.848], [8.325, 3.719, 13.874], [6.348, 12.378, 14.386], [2.02, 12.402, 14.425], [4.176, 6.043, 14.645], [8.327, 6.102, 14.672], [4.174, 8.542, 15.526], [8.33, 8.561, 15.538], [2.086, 2.222, 15.718], [6.272, 2.211, 15.713], [4.178, 11.84, 15.954], [8.331, 11.802, 16.059], [2.104, 5.595, 16.176], [6.249, 5.593, 16.178], [6.245, 10.153, 16.224], [8.335, 3.889, 16.421], [2.106, 10.149, 16.225], [4.178, 3.87, 16.398], [6.254, 3.48, 17.953], [8.328, 9.731, 17.865], [2.104, 3.482, 17.963], [4.179, 9.736, 17.844], [6.251, 8.005, 17.991], [8.34, 1.721, 18.084], [2.103, 8.007, 17.992], [4.173, 1.708, 18.056], [6.245, 11.313, 18.616], [8.336, 5.095, 18.679], [2.111, 11.313, 18.603], [4.174, 5.087, 18.671], [6.249, 1.217, 19.579], [8.331, 7.49, 19.548], [2.109, 1.199, 19.61], [4.178, 7.481, 19.549], [6.252, 3.611, 20.508], [8.326, 9.88, 20.472], [2.104, 3.594, 20.523], [4.185, 9.871, 20.47], [6.256, 6.954, 21.076], [8.294, 0.694, 21.155], [2.1, 6.934, 21.064], [4.216, 0.694, 21.157], [6.256, 11.448, 21.276], [8.331, 5.207, 21.234], [2.101, 11.434, 21.226], [4.18, 5.209, 21.23], [6.255, 4.804, 22.807], [8.316, 11.071, 22.894], [2.102, 4.796, 22.808], [4.194, 11.071, 22.89]]}, "structure_relaxed_in_r2scan": {"lattice_angstrom": [[8.308, 0.0, 0.0], [0.0, 12.462, 0.0], [2.099, 2.271, 38.351]], "species": ["Sn", "Sn", "Sn", "Sn", "Sn", "Sn", "Sn", "Sn", "Ni", "Ni", "Ni", "Ni", "Sn", "Sn", "Sn", "Sn", "Sn", "Sn", "Sn", "Sn", "Ni", "Ni", "Ni", "In", "In", "In", "In", "In", "In", "As", "As", "As", "As", "As", "As", "Ga", "Ga", "Ga", "Ga", "Ga", "Ga", "As", "As", "As", "As", "As", "As", "In", "In", "In", "In", "In", "In", "As", "As", "As", "As", "As", "As", "Ga", "Ga", "Ga", "Ga", "Ga", "Ga", "As", "As", "As", "As", "As", "As", "In", "In", "In", "In", "In", "In", "As", "As", "As", "As", "As", "As", "Ga", "Ga", "Ga", "Ga", "Ga", "Ga", "As", "As", "As", "As", "As", "As", "In", "In", "In", "In", "In", "In", "As", "As", "As", "As", "As", "As", "Ga", "Ga", "Ga", "Sn", "Ga", "Ga", "As", "As", "Sn", "Sn", "Sn", "Ni", "Ni", "As", "Ni", "Ni", "Sn", "Sn", "Sn", "Sn", "Ni", "Ni", "Ni", "Ni", "Sn", "Sn", "Sn", "Sn", "Sn", "Sn", "Sn", "Sn", "Ni", "Ni", "Ni", "Ni", "Ni", "Ni", "Ni", "Ni", "Sn", "Sn", "Sn", "Sn", "Sn", "Sn", "Sn", "Sn", "Ni", "Ni", "Ni", "Ni", "Sn", "Sn", "Sn", "Sn", "Sn", "Sn", "Sn", "Sn", "Ni", "Ni", "Ni", "Ni", "Ni", "Ni", "Ni", "Ni"], "cartesian_positions_angstrom": [[8.312, 7.084, -15.447], [4.162, 7.058, -15.418], [6.213, 0.842, -15.368], [2.109, 0.847, -15.36], [6.239, 4.139, -14.826], [2.08, 4.134, -14.827], [8.314, 10.432, -14.801], [4.161, 10.345, -14.443], [8.314, 0.393, -13.889], [6.252, 6.506, -13.92], [2.068, 6.504, -13.929], [4.162, 0.377, -13.795], [4.162, 2.775, -12.924], [8.314, 2.738, -12.919], [1.874, 8.802, -12.824], [6.454, 8.801, -12.818], [4.158, 5.998, -12.464], [8.316, 6.019, -12.446], [2.02, 0.12, -12.276], [6.301, 0.12, -12.276], [0.013, 10.685, -12.326], [6.258, 4.338, -12.271], [2.065, 4.339, -12.272], [6.254, 2.392, -10.401], [2.064, 2.396, -10.4], [6.355, 10.406, -10.36], [1.956, 10.404, -10.357], [6.244, 5.553, -10.059], [2.067, 5.554, -10.059], [4.156, 10.388, -8.848], [4.158, 2.146, -8.741], [8.312, 2.14, -8.697], [8.309, 10.368, -8.603], [8.309, 6.24, -8.569], [4.155, 6.235, -8.603], [0.002, 0.059, -7.312], [8.31, 4.128, -7.23], [8.31, 8.323, -7.218], [4.156, 12.494, -7.406], [4.156, 4.128, -7.246], [4.156, 8.374, -7.338], [6.213, 0.003, -5.962], [6.23, 4.151, -5.89], [6.206, 8.316, -5.922], [2.098, 12.465, -5.962], [2.082, 4.151, -5.89], [2.106, 8.316, -5.922], [6.231, 10.385, -4.323], [6.231, 2.077, -4.323], [6.231, 6.231, -4.323], [2.077, 10.385, -4.323], [2.077, 2.077, -4.323], [2.077, 6.231, -4.323], [0.0, 10.385, -2.726], [8.308, 2.077, -2.726], [8.308, 6.231, -2.726], [4.154, 10.385, -2.726], [4.154, 2.077, -2.726], [4.154, 6.231, -2.726], [0.0, 0.0, -1.363], [8.308, 4.154, -1.363], [8.308, 8.308, -1.363], [4.154, 12.462, -1.363], [4.154, 4.154, -1.363], [4.154, 8.308, -1.363], [6.231, 0.0, 0.0], [6.231, 4.154, 0.0], [6.231, 8.308, 0.0], [2.077, 12.462, 0.0], [2.077, 4.154, 0.0], [2.077, 8.308, 0.0], [6.231, 10.385, 1.597], [6.231, 2.077, 1.597], [6.231, 6.231, 1.597], [2.077, 10.385, 1.597], [2.077, 2.077, 1.597], [2.077, 6.231, 1.597], [0.0, 10.385, 3.195], [8.308, 2.077, 3.195], [8.308, 6.231, 3.195], [4.154, 10.385, 3.195], [4.154, 2.077, 3.195], [4.154, 6.231, 3.195], [0.0, 0.0, 4.557], [8.308, 4.154, 4.557], [8.308, 8.308, 4.557], [4.154, 12.462, 4.557], [4.154, 4.154, 4.557], [4.154, 8.308, 4.557], [6.231, -0.06, 5.919], [6.232, 4.141, 5.939], [6.229, 8.343, 5.934], [2.074, 12.405, 5.932], [2.077, 4.188, 5.9], [2.077, 8.307, 5.9], [2.075, 2.085, 7.427], [6.207, 2.009, 7.488], [2.088, 6.259, 7.519], [6.224, 6.255, 7.503], [2.06, 10.314, 7.576], [6.202, 10.383, 7.624], [4.121, 1.998, 9.042], [8.32, 2.033, 9.028], [8.306, 6.321, 9.11], [4.16, 6.313, 9.134], [8.304, 10.273, 9.245], [4.112, 10.321, 9.246], [8.327, 4.15, 10.254], [4.155, 4.122, 10.269], [3.589, 12.452, 10.442], [0.835, 0.005, 10.609], [4.144, 8.282, 10.776], [0.027, 8.246, 10.774], [6.255, 4.066, 11.659], [2.072, 4.079, 11.672], [4.207, 0.527, 12.973], [6.253, 6.529, 13.051], [2.1, 6.539, 13.061], [4.178, 8.148, 13.043], [8.331, 8.155, 13.041], [8.359, 0.667, 13.083], [2.03, 2.241, 13.175], [6.347, 2.223, 13.159], [6.255, 9.92, 13.498], [2.099, 9.936, 13.503], [4.182, 3.633, 13.853], [8.333, 3.754, 13.886], [6.361, 12.405, 14.385], [2.017, 12.424, 14.428], [4.181, 6.064, 14.654], [8.328, 6.132, 14.684], [4.18, 8.566, 15.51], [8.331, 8.589, 15.52], [2.094, 2.249, 15.71], [6.273, 2.229, 15.708], [4.179, 11.834, 15.974], [8.337, 11.804, 16.07], [2.105, 5.609, 16.183], [6.255, 5.608, 16.185], [6.246, 10.183, 16.233], [8.331, 3.913, 16.427], [2.109, 10.169, 16.239], [4.187, 3.899, 16.401], [6.256, 3.44, 17.968], [8.328, 9.7, 17.882], [2.109, 3.444, 17.97], [4.181, 9.703, 17.855], [6.255, 7.995, 17.996], [8.344, 1.711, 18.084], [2.104, 7.994, 17.986], [4.176, 1.692, 18.042], [6.248, 11.316, 18.616], [8.345, 5.092, 18.68], [2.11, 11.316, 18.612], [4.174, 5.088, 18.669], [6.25, 1.218, 19.602], [8.338, 7.495, 19.551], [2.113, 1.21, 19.628], [4.177, 7.489, 19.548], [6.25, 3.622, 20.515], [8.33, 9.895, 20.481], [2.115, 3.612, 20.523], [4.186, 9.886, 20.478], [6.257, 6.992, 21.095], [8.295, 0.712, 21.191], [2.105, 6.966, 21.087], [4.22, 0.711, 21.193], [6.26, 11.468, 21.271], [8.326, 5.259, 21.225], [2.101, 11.469, 21.233], [4.19, 5.258, 21.223], [6.261, 4.817, 22.802], [8.305, 11.07, 22.922], [2.101, 4.813, 22.794], [4.21, 11.071, 22.916]]}}, {"contact_face": "(111)", "contact_strains_percent": [2.4, -0.5], "area_angstrom2": 86.3, "formula": "As36Ga18In20Ni26Sn40", "electron_barrier_eV": -0.09, "hole_barrier_eV": 0.61, "interface_energy_J_per_m2": 0.94, "k_mesh": [4, 4, 1], "largest_force_eV_per_angstrom": 0.063, "relaxation_settled": true, "thickest_mixed_layer_angstrom": 0.0, "contact_atoms": 66, "contact_atoms_over_3.6_angstrom_from_the_semiconductors": 48, "structure_from_the_learned_potential": {"lattice_angstrom": [[4.154, 8.308, 0.0], [-8.308, 4.154, 0.0], [1.676, -0.446, 36.655]], "species": ["Sn", "Sn", "Ni", "Ni", "Sn", "Sn", "Ni", "Ni", "Ni", "Ni", "Sn", "Ni", "Sn", "Ni", "Sn", "Sn", "Sn", "Sn", "Sn", "Sn", "In", "In", "In", "As", "In", "In", "As", "As", "As", "As", "As", "Ga", "Ga", "Ga", "Ga", "Ga", "As", "As", "As", "As", "As", "In", "In", "In", "In", "In", "As", "As", "As", "As", "As", "Ga", "Ga", "Ga", "Ga", "Ga", "As", "As", "As", "As", "As", "In", "In", "In", "In", "In", "As", "As", "As", "As", "As", "Ga", "Ga", "Ga", "Ga", "Ga", "As", "As", "As", "As", "As", "In", "In", "In", "In", "In", "As", "As", "As", "As", "As", "Ga", "Ga", "Sn", "Ga", "Sn", "Sn", "Sn", "Ni", "Sn", "Ni", "Sn", "Sn", "Ni", "Ni", "Ni", "Ni", "Sn", "Sn", "Sn", "Sn", "Sn", "Ni", "Ni", "Sn", "Sn", "Sn", "Ni", "Ni", "Ni", "Ni", "Sn", "Sn", "Sn", "Sn", "Sn", "Ni", "Ni", "Sn", "Sn", "Sn", "Sn", "Ni", "Ni", "Ni", "Ni", "Sn", "Sn", "Sn", "Sn"], "cartesian_positions_angstrom": [[-1.904, 10.286, -15.876], [0.178, 4.052, -15.808], [-0.09, 8.514, -16.012], [-6.32, 6.412, -15.998], [-4.449, 8.209, -15.7], [-2.386, 2.003, -15.597], [-2.145, 4.508, -14.631], [-4.261, 10.732, -14.653], [-0.204, 6.268, -14.267], [-6.397, 4.17, -14.281], [-0.024, 8.743, -13.428], [-4.385, 8.422, -13.188], [-6.254, 6.65, -13.428], [-2.281, 2.17, -13.035], [-0.45, 0.432, -13.223], [-2.562, 6.66, -13.096], [2.043, 6.03, -12.956], [-4.114, 3.942, -12.914], [-2.549, 10.215, -12.738], [-0.552, 4.034, -12.557], [-4.909, 8.252, -10.747], [-2.079, 1.7, -10.505], [-2.003, 5.819, -10.394], [-6.219, 5.748, -10.018], [2.007, 7.1, -10.209], [-2.069, 11.216, -10.086], [-4.145, 6.126, -8.647], [-4.211, 10.432, -8.689], [0.029, 2.042, -8.712], [-4.074, 2.13, -8.728], [-0.032, 6.265, -8.708], [-4.096, 4.078, -7.219], [-4.163, 8.323, -7.293], [-0.03, 0.012, -7.235], [0.067, 4.171, -7.351], [-0.074, 8.352, -7.34], [-6.221, 4.147, -5.919], [2.088, 4.151, -5.939], [2.019, 8.317, -5.937], [-2.0, 4.151, -5.932], [-2.1, 8.312, -5.934], [-2.077, 10.385, -4.323], [-6.231, 6.231, -4.323], [2.077, 6.231, -4.323], [-2.077, 2.077, -4.323], [-2.077, 6.231, -4.323], [-4.154, 2.077, -2.726], [-4.154, 6.231, -2.726], [-4.154, 10.385, -2.726], [0.0, 2.077, -2.726], [0.0, 6.231, -2.726], [-4.154, 4.154, -1.363], [-4.154, 8.308, -1.363], [0.0, 0.0, -1.363], [0.0, 4.154, -1.363], [0.0, 8.308, -1.363], [-6.231, 4.154, 0.0], [2.077, 4.154, 0.0], [2.077, 8.308, 0.0], [-2.077, 4.154, 0.0], [-2.077, 8.308, 0.0], [-2.077, 10.385, 1.597], [-6.231, 6.231, 1.597], [2.077, 6.231, 1.597], [-2.077, 2.077, 1.597], [-2.077, 6.231, 1.597], [-4.154, 2.077, 3.195], [-4.154, 6.231, 3.195], [-4.154, 10.385, 3.195], [0.0, 2.077, 3.195], [0.0, 6.231, 3.195], [-4.154, 4.154, 4.557], [-4.154, 8.308, 4.557], [0.0, 0.0, 4.557], [0.0, 4.154, 4.557], [0.0, 8.308, 4.557], [-6.22, 4.112, 5.877], [2.088, 4.12, 5.959], [2.047, 8.412, 5.918], [-2.072, 4.16, 5.907], [-2.072, 8.259, 6.017], [1.996, 6.309, 7.412], [-1.886, 10.4, 7.538], [-2.209, 2.162, 7.585], [-6.084, 6.131, 7.527], [-2.133, 6.132, 7.627], [-4.146, 10.502, 8.884], [0.013, 1.981, 9.018], [-4.163, 5.328, 9.225], [-0.01, 6.342, 9.182], [-4.151, 2.741, 9.35], [-4.7, 8.499, 10.09], [-4.184, 12.363, 10.445], [-1.917, 8.57, 11.519], [1.032, 4.165, 9.714], [1.664, 8.616, 11.724], [-4.387, 6.398, 11.83], [0.201, 5.967, 11.988], [-4.233, 2.124, 11.668], [-6.042, 3.846, 12.01], [-6.274, 8.3, 11.952], [-2.435, 3.866, 12.343], [-4.412, 10.034, 12.519], [-4.278, 12.585, 13.003], [-2.152, 6.315, 13.111], [-6.379, 5.952, 13.561], [-0.198, 8.079, 13.488], [-4.151, 2.251, 14.424], [0.076, 2.528, 11.919], [-6.229, 8.474, 14.567], [2.11, 7.941, 14.82], [-4.096, 5.834, 14.962], [-2.295, 4.044, 14.905], [-4.379, 10.294, 14.989], [-2.544, 8.501, 14.724], [-6.67, 3.782, 15.142], [-0.438, 5.852, 15.19], [-0.242, 8.369, 16.076], [-6.462, 6.274, 16.159], [-4.464, 7.964, 16.495], [-2.421, 1.718, 16.476], [-2.194, 4.227, 17.476], [-4.286, 10.474, 17.505], [-0.454, 2.282, 14.9], [1.491, 4.261, 17.761], [-0.584, 10.501, 17.697], [-6.567, 3.967, 17.757], [-0.342, 6.043, 17.768], [-0.108, 1.564, 17.862], [-2.173, 7.83, 17.799], [-4.714, 5.782, 18.101], [1.486, 7.866, 18.07], [-2.446, 2.054, 19.074], [-4.539, 8.293, 19.079], [-2.519, 9.962, 19.405], [-0.45, 3.719, 19.431], [-0.246, 6.234, 20.36], [-6.483, 4.154, 20.343], [-4.884, 10.445, 20.654], [-2.774, 4.205, 20.686]]}, "structure_relaxed_in_r2scan": {"lattice_angstrom": [[4.154, 8.308, 0.0], [-8.308, 4.154, 0.0], [1.658, -0.48, 36.676]], "species": ["Sn", "Sn", "Ni", "Ni", "Sn", "Sn", "Ni", "Ni", "Ni", "Ni", "Sn", "Ni", "Sn", "Ni", "Sn", "Sn", "Sn", "Sn", "Sn", "Sn", "In", "In", "In", "As", "In", "In", "As", "As", "As", "As", "As", "Ga", "Ga", "Ga", "Ga", "Ga", "As", "As", "As", "As", "As", "In", "In", "In", "In", "In", "As", "As", "As", "As", "As", "Ga", "Ga", "Ga", "Ga", "Ga", "As", "As", "As", "As", "As", "In", "In", "In", "In", "In", "As", "As", "As", "As", "As", "Ga", "Ga", "Ga", "Ga", "Ga", "As", "As", "As", "As", "As", "In", "In", "In", "In", "In", "As", "As", "As", "As", "As", "Ga", "Ga", "Sn", "Ga", "Sn", "Sn", "Sn", "Ni", "Sn", "Ni", "Sn", "Sn", "Ni", "Ni", "Ni", "Ni", "Sn", "Sn", "Sn", "Sn", "Sn", "Ni", "Ni", "Sn", "Sn", "Sn", "Ni", "Ni", "Ni", "Ni", "Sn", "Sn", "Sn", "Sn", "Sn", "Ni", "Ni", "Sn", "Sn", "Sn", "Sn", "Ni", "Ni", "Ni", "Ni", "Sn", "Sn", "Sn", "Sn"], "cartesian_positions_angstrom": [[-1.889, 10.329, -15.904], [0.199, 4.091, -15.826], [-0.087, 8.542, -16.015], [-6.31, 6.439, -16.011], [-4.424, 8.223, -15.719], [-2.366, 2.02, -15.616], [-2.114, 4.515, -14.636], [-4.238, 10.715, -14.659], [-0.195, 6.294, -14.294], [-6.4, 4.197, -14.348], [-0.017, 8.764, -13.422], [-4.367, 8.428, -13.212], [-6.25, 6.66, -13.437], [-2.271, 2.171, -13.053], [-0.427, 0.428, -13.19], [-2.547, 6.654, -13.106], [2.048, 6.03, -12.973], [-4.106, 3.946, -12.899], [-2.527, 10.239, -12.767], [-0.533, 4.026, -12.566], [-4.863, 8.218, -10.775], [-2.101, 1.676, -10.52], [-2.052, 5.757, -10.386], [-6.227, 5.787, -9.96], [2.013, 7.102, -10.224], [-2.076, 11.224, -10.106], [-4.159, 6.125, -8.591], [-4.199, 10.392, -8.682], [0.009, 2.04, -8.687], [-4.096, 2.132, -8.723], [-0.042, 6.255, -8.715], [-4.101, 4.065, -7.199], [-4.164, 8.322, -7.271], [-0.05, 0.005, -7.238], [0.064, 4.17, -7.351], [-0.085, 8.342, -7.35], [-6.237, 4.146, -5.912], [2.081, 4.154, -5.921], [2.0, 8.315, -5.934], [-1.998, 4.149, -5.92], [-2.1, 8.31, -5.924], [-2.077, 10.385, -4.323], [-6.231, 6.231, -4.323], [2.077, 6.231, -4.323], [-2.077, 2.077, -4.323], [-2.077, 6.231, -4.323], [-4.154, 2.077, -2.726], [-4.154, 6.231, -2.726], [-4.154, 10.385, -2.726], [0.0, 2.077, -2.726], [0.0, 6.231, -2.726], [-4.154, 4.154, -1.363], [-4.154, 8.308, -1.363], [0.0, 0.0, -1.363], [0.0, 4.154, -1.363], [0.0, 8.308, -1.363], [-6.231, 4.154, 0.0], [2.077, 4.154, 0.0], [2.077, 8.308, 0.0], [-2.077, 4.154, 0.0], [-2.077, 8.308, 0.0], [-2.077, 10.385, 1.597], [-6.231, 6.231, 1.597], [2.077, 6.231, 1.597], [-2.077, 2.077, 1.597], [-2.077, 6.231, 1.597], [-4.154, 2.077, 3.195], [-4.154, 6.231, 3.195], [-4.154, 10.385, 3.195], [0.0, 2.077, 3.195], [0.0, 6.231, 3.195], [-4.154, 4.154, 4.557], [-4.154, 8.308, 4.557], [0.0, 0.0, 4.557], [0.0, 4.154, 4.557], [0.0, 8.308, 4.557], [-6.225, 4.095, 5.857], [2.087, 4.117, 5.955], [2.05, 8.422, 5.9], [-2.069, 4.163, 5.89], [-2.075, 8.253, 6.004], [1.986, 6.322, 7.404], [-1.889, 10.39, 7.541], [-2.186, 2.167, 7.585], [-6.081, 6.102, 7.511], [-2.119, 6.123, 7.633], [-4.16, 10.527, 8.874], [0.041, 2.003, 8.999], [-4.164, 5.301, 9.191], [-0.004, 6.366, 9.174], [-4.142, 2.723, 9.305], [-4.672, 8.548, 10.142], [-4.206, 12.389, 10.452], [-1.903, 8.548, 11.513], [1.022, 4.179, 9.732], [1.666, 8.638, 11.748], [-4.382, 6.39, 11.83], [0.219, 5.993, 11.997], [-4.241, 2.15, 11.66], [-6.07, 3.855, 11.991], [-6.266, 8.313, 11.948], [-2.417, 3.852, 12.338], [-4.418, 10.006, 12.545], [-4.279, 12.554, 13.029], [-2.139, 6.303, 13.123], [-6.375, 5.972, 13.573], [-0.227, 8.095, 13.524], [-4.162, 2.267, 14.414], [0.092, 2.545, 11.963], [-6.245, 8.485, 14.566], [2.11, 7.959, 14.822], [-4.082, 5.841, 14.957], [-2.274, 4.043, 14.906], [-4.367, 10.302, 15.002], [-2.543, 8.492, 14.722], [-6.642, 3.769, 15.125], [-0.401, 5.831, 15.197], [-0.223, 8.31, 16.11], [-6.442, 6.237, 16.172], [-4.469, 7.99, 16.472], [-2.46, 1.748, 16.456], [-2.223, 4.238, 17.493], [-4.321, 10.488, 17.511], [-0.453, 2.244, 14.913], [1.497, 4.256, 17.769], [-0.588, 10.487, 17.714], [-6.574, 3.97, 17.754], [-0.339, 6.05, 17.77], [-0.109, 1.594, 17.88], [-2.189, 7.844, 17.811], [-4.695, 5.766, 18.109], [1.519, 7.858, 18.072], [-2.426, 2.029, 19.07], [-4.527, 8.27, 19.083], [-2.554, 10.019, 19.412], [-0.485, 3.782, 19.45], [-0.261, 6.255, 20.377], [-6.52, 4.179, 20.364], [-4.89, 10.431, 20.679], [-2.77, 4.185, 20.722]]}}, {"contact_face": "(111)", "contact_strains_percent": [2.4, -0.5], "area_angstrom2": 86.3, "formula": "As39Ga20In23Ni30Sn40", "electron_barrier_eV": 0.08, "hole_barrier_eV": 0.43, "interface_energy_J_per_m2": 1.03, "depth_of_the_deepest_atom_whose_bonding_differs_from_the_bulks_angstrom": 5.8, "k_mesh": [4, 4, 1], "largest_force_eV_per_angstrom": 0.049, "relaxation_settled": true, "thickest_mixed_layer_angstrom": 1.0, "contact_atoms": 70, "contact_atoms_over_3.6_angstrom_from_the_semiconductors": 48, "structure_from_the_learned_potential": {"lattice_angstrom": [[-8.308, -4.154, 0.0], [4.154, -8.308, 0.0], [-4.817, 3.031, 39.43]], "species": ["Ni", "Ni", "Ni", "Ni", "Sn", "Sn", "Ni", "Sn", "Ni", "Sn", "Sn", "Sn", "Sn", "Sn", "Ni", "Ni", "Ni", "In", "In", "As", "As", "As", "As", "Ni", "In", "Ga", "Ga", "Ga", "Ga", "Ga", "As", "As", "As", "As", "As", "In", "In", "In", "In", "In", "As", "As", "As", "As", "As", "Ga", "Ga", "Ga", "Ga", "Ga", "As", "As", "As", "As", "As", "In", "In", "In", "In", "In", "As", "As", "As", "As", "As", "Ga", "Ga", "Ga", "Ga", "Ga", "As", "As", "As", "As", "As", "In", "In", "In", "In", "In", "As", "As", "As", "As", "As", "Ga", "Ga", "Ga", "Ga", "Ga", "As", "As", "As", "As", "As", "In", "In", "In", "In", "In", "Sn", "Sn", "Sn", "Sn", "Sn", "Sn", "Ni", "Sn", "Ni", "Sn", "Ni", "Ni", "Ni", "Ni", "Sn", "Ni", "Sn", "Sn", "Sn", "Ni", "Sn", "Sn", "Sn", "Sn", "Ni", "Ni", "Ni", "Ni", "Sn", "Sn", "Sn", "Sn", "Ni", "Ni", "Sn", "Sn", "Sn", "Sn", "Ni", "Ni", "Ni", "Ni", "Sn", "Sn", "Sn", "Sn", "Ni", "Ni", "Sn", "Sn", "Sn", "Sn"], "cartesian_positions_angstrom": [[-3.917, -6.436, -13.424], [2.301, -8.459, -13.442], [-0.329, -8.683, -13.123], [-6.541, -6.587, -13.043], [-2.07, -10.548, -12.068], [0.172, -4.347, -12.086], [-2.432, -4.606, -11.892], [-2.07, -7.186, -11.739], [-4.621, -10.833, -11.734], [-4.963, -8.283, -11.696], [-2.895, -2.086, -11.946], [-0.003, -0.864, -11.681], [-4.986, -4.928, -11.575], [1.186, -7.066, -11.303], [-0.536, -8.98, -10.627], [-6.645, -6.599, -10.422], [-1.072, -2.906, -10.36], [-2.26, -5.204, -9.422], [-4.338, -10.566, -9.21], [0.073, -6.28, -8.608], [-1.47, -10.409, -9.079], [-4.818, -6.213, -8.862], [0.228, -2.307, -8.583], [-1.665, -8.199, -8.454], [-2.807, -1.72, -8.875], [-4.229, -8.341, -7.632], [-4.452, -4.053, -7.498], [0.194, -8.189, -7.066], [0.051, -4.288, -7.09], [0.048, -0.077, -7.431], [2.193, -4.173, -5.905], [-6.313, -4.141, -5.912], [-2.113, -8.29, -6.023], [-2.206, -4.148, -6.001], [2.25, -8.317, -5.858], [2.077, -6.231, -4.323], [-6.231, -6.231, -4.323], [-2.077, -10.385, -4.323], [-2.077, -6.231, -4.323], [-2.077, -2.077, -4.323], [-4.154, -10.385, -2.726], [-4.154, -6.231, -2.726], [-4.154, -2.077, -2.726], [0.0, -6.231, -2.726], [0.0, -2.077, -2.726], [-4.154, -8.308, -1.363], [-4.154, -4.154, -1.363], [0.0, -8.308, -1.363], [0.0, -4.154, -1.363], [0.0, 0.0, -1.363], [2.077, -4.154, 0.0], [-6.231, -4.154, 0.0], [-2.077, -8.308, 0.0], [-2.077, -4.154, 0.0], [2.077, -8.308, 0.0], [2.077, -6.231, 1.597], [-6.231, -6.231, 1.597], [-2.077, -10.385, 1.597], [-2.077, -6.231, 1.597], [-2.077, -2.077, 1.597], [-4.154, -10.385, 3.195], [-4.154, -6.231, 3.195], [-4.154, -2.077, 3.195], [0.0, -6.231, 3.195], [0.0, -2.077, 3.195], [-4.154, -8.308, 4.557], [-4.154, -4.154, 4.557], [0.0, -8.308, 4.557], [0.0, -4.154, 4.557], [0.0, 0.0, 4.557], [2.078, -4.148, 5.931], [-6.23, -4.168, 5.928], [-2.077, -8.315, 5.922], [-2.077, -4.153, 5.93], [2.078, -8.322, 5.925], [2.082, -6.238, 7.505], [-2.098, -6.237, 7.513], [-2.059, -10.394, 7.512], [-6.254, -6.232, 7.546], [-2.07, -2.081, 7.539], [-0.004, -6.26, 9.088], [-4.14, -10.388, 9.1], [-4.162, -6.221, 9.138], [-4.153, -2.102, 9.144], [-0.014, -2.081, 9.169], [-4.143, -8.319, 10.455], [0.019, -8.318, 10.467], [-0.022, -4.218, 10.47], [-4.14, -12.426, 10.5], [-4.125, -4.162, 10.538], [-2.063, -8.311, 11.838], [-6.233, -8.322, 11.804], [2.082, -8.272, 11.868], [-6.221, -4.198, 11.938], [-2.06, -4.183, 11.925], [-2.121, -10.377, 13.448], [-6.788, -6.313, 13.428], [-1.446, -2.023, 13.4], [1.924, -6.176, 13.48], [-2.302, -6.305, 13.524], [-4.068, -9.93, 15.614], [-0.741, -9.803, 15.937], [-4.259, -6.523, 15.781], [-2.072, -3.627, 15.798], [1.156, -3.633, 15.968], [2.094, -8.689, 16.016], [1.706, -6.138, 15.977], [-0.832, -6.535, 16.153], [-4.584, -4.028, 16.179], [-7.114, -4.349, 16.409], [-2.524, -8.283, 17.171], [-0.445, -2.031, 17.348], [-5.117, -8.449, 17.515], [-3.084, -2.219, 17.72], [1.484, -6.188, 18.531], [-1.103, -6.518, 18.826], [-4.757, -4.122, 18.666], [-6.873, -6.981, 18.956], [-0.706, -9.035, 18.968], [-7.317, -4.46, 18.977], [-3.561, -10.259, 18.776], [-1.488, -4.007, 18.86], [2.559, -8.916, 19.257], [-3.652, -6.869, 19.14], [-5.308, -8.754, 20.144], [-3.247, -2.503, 20.258], [-1.698, -10.953, 20.538], [0.398, -4.773, 20.504], [-1.281, -6.634, 21.442], [-7.505, -4.555, 21.518], [-4.247, -4.44, 21.796], [1.978, -6.52, 21.754], [2.389, -9.037, 21.844], [-3.847, -6.965, 21.763], [-1.348, -3.251, 21.887], [-3.443, -9.481, 21.838], [-0.182, -9.356, 22.174], [-6.407, -7.316, 22.134], [0.226, -5.018, 23.107], [-5.991, -2.951, 23.106], [-4.445, -11.406, 23.428], [-2.354, -5.196, 23.414], [-4.03, -7.061, 24.353], [2.212, -9.142, 24.44], [-7.006, -4.89, 24.661], [-0.768, -6.947, 24.701], [-0.355, -9.47, 24.753], [-6.601, -7.413, 24.731], [-4.124, -3.684, 24.827], [2.104, -5.773, 24.77], [-2.922, -9.811, 25.012], [-0.868, -3.567, 25.088]]}, "structure_relaxed_in_r2scan": {"lattice_angstrom": [[-8.308, -4.154, 0.0], [4.154, -8.308, 0.0], [-4.803, 3.037, 39.467]], "species": ["Ni", "Ni", "Ni", "Ni", "Sn", "Sn", "Ni", "Sn", "Ni", "Sn", "Sn", "Sn", "Sn", "Sn", "Ni", "Ni", "Ni", "In", "In", "As", "As", "As", "As", "Ni", "In", "Ga", "Ga", "Ga", "Ga", "Ga", "As", "As", "As", "As", "As", "In", "In", "In", "In", "In", "As", "As", "As", "As", "As", "Ga", "Ga", "Ga", "Ga", "Ga", "As", "As", "As", "As", "As", "In", "In", "In", "In", "In", "As", "As", "As", "As", "As", "Ga", "Ga", "Ga", "Ga", "Ga", "As", "As", "As", "As", "As", "In", "In", "In", "In", "In", "As", "As", "As", "As", "As", "Ga", "Ga", "Ga", "Ga", "Ga", "As", "As", "As", "As", "As", "In", "In", "In", "In", "In", "Sn", "Sn", "Sn", "Sn", "Sn", "Sn", "Ni", "Sn", "Ni", "Sn", "Ni", "Ni", "Ni", "Ni", "Sn", "Ni", "Sn", "Sn", "Sn", "Ni", "Sn", "Sn", "Sn", "Sn", "Ni", "Ni", "Ni", "Ni", "Sn", "Sn", "Sn", "Sn", "Ni", "Ni", "Sn", "Sn", "Sn", "Sn", "Ni", "Ni", "Ni", "Ni", "Sn", "Sn", "Sn", "Sn", "Ni", "Ni", "Sn", "Sn", "Sn", "Sn"], "cartesian_positions_angstrom": [[-3.943, -6.389, -13.428], [2.273, -8.433, -13.487], [-0.363, -8.717, -13.145], [-6.559, -6.608, -13.037], [-2.082, -10.562, -12.087], [0.182, -4.383, -12.097], [-2.43, -4.591, -11.912], [-2.086, -7.191, -11.767], [-4.641, -10.832, -11.787], [-4.972, -8.275, -11.682], [-2.884, -2.043, -11.951], [-0.016, -0.852, -11.696], [-5.009, -4.907, -11.561], [1.18, -7.08, -11.292], [-0.568, -8.969, -10.637], [-6.685, -6.61, -10.397], [-1.083, -2.921, -10.386], [-2.217, -5.21, -9.445], [-4.368, -10.614, -9.25], [0.096, -6.283, -8.565], [-1.497, -10.401, -9.092], [-4.807, -6.206, -8.914], [0.171, -2.324, -8.578], [-1.633, -8.187, -8.438], [-2.837, -1.764, -8.865], [-4.23, -8.373, -7.666], [-4.436, -4.048, -7.54], [0.226, -8.233, -7.045], [0.039, -4.29, -7.067], [0.049, -0.084, -7.43], [2.201, -4.164, -5.903], [-6.293, -4.142, -5.924], [-2.095, -8.304, -6.008], [-2.211, -4.153, -5.974], [2.278, -8.312, -5.832], [2.077, -6.231, -4.323], [-6.231, -6.231, -4.323], [-2.077, -10.385, -4.323], [-2.077, -6.231, -4.323], [-2.077, -2.077, -4.323], [-4.154, -10.385, -2.726], [-4.154, -6.231, -2.726], [-4.154, -2.077, -2.726], [0.0, -6.231, -2.726], [0.0, -2.077, -2.726], [-4.154, -8.308, -1.363], [-4.154, -4.154, -1.363], [0.0, -8.308, -1.363], [0.0, -4.154, -1.363], [0.0, 0.0, -1.363], [2.077, -4.154, 0.0], [-6.231, -4.154, 0.0], [-2.077, -8.308, 0.0], [-2.077, -4.154, 0.0], [2.077, -8.308, 0.0], [2.077, -6.231, 1.597], [-6.231, -6.231, 1.597], [-2.077, -10.385, 1.597], [-2.077, -6.231, 1.597], [-2.077, -2.077, 1.597], [-4.154, -10.385, 3.195], [-4.154, -6.231, 3.195], [-4.154, -2.077, 3.195], [0.0, -6.231, 3.195], [0.0, -2.077, 3.195], [-4.154, -8.308, 4.557], [-4.154, -4.154, 4.557], [0.0, -8.308, 4.557], [0.0, -4.154, 4.557], [0.0, 0.0, 4.557], [2.077, -4.143, 5.923], [-6.232, -4.168, 5.921], [-2.078, -8.313, 5.912], [-2.078, -4.146, 5.919], [2.078, -8.318, 5.917], [2.084, -6.234, 7.499], [-2.106, -6.231, 7.501], [-2.052, -10.393, 7.504], [-6.256, -6.233, 7.549], [-2.066, -2.076, 7.537], [-0.013, -6.252, 9.061], [-4.134, -10.381, 9.08], [-4.162, -6.214, 9.128], [-4.15, -2.096, 9.13], [-0.017, -2.079, 9.169], [-4.148, -8.317, 10.444], [0.017, -8.303, 10.442], [-0.026, -4.226, 10.47], [-4.135, -12.41, 10.494], [-4.13, -4.154, 10.535], [-2.063, -8.29, 11.801], [-6.236, -8.322, 11.776], [2.069, -8.251, 11.824], [-6.214, -4.187, 11.915], [-2.074, -4.171, 11.918], [-2.106, -10.35, 13.428], [-6.846, -6.314, 13.393], [-1.464, -1.987, 13.37], [1.935, -6.173, 13.476], [-2.342, -6.306, 13.536], [-4.065, -9.915, 15.601], [-0.736, -9.843, 15.955], [-4.313, -6.548, 15.774], [-2.067, -3.613, 15.806], [1.142, -3.67, 15.951], [2.128, -8.723, 15.968], [1.709, -6.163, 15.979], [-0.835, -6.558, 16.147], [-4.588, -4.044, 16.197], [-7.127, -4.365, 16.403], [-2.518, -8.289, 17.196], [-0.435, -2.039, 17.374], [-5.093, -8.469, 17.518], [-3.064, -2.24, 17.749], [1.507, -6.194, 18.524], [-1.085, -6.514, 18.816], [-4.732, -4.146, 18.668], [-6.877, -6.999, 18.952], [-0.698, -9.041, 18.959], [-7.317, -4.461, 18.976], [-3.54, -10.255, 18.78], [-1.471, -4.001, 18.873], [2.566, -8.892, 19.244], [-3.643, -6.844, 19.149], [-5.284, -8.707, 20.146], [-3.24, -2.444, 20.285], [-1.701, -11.001, 20.53], [0.391, -4.823, 20.509], [-1.271, -6.664, 21.46], [-7.498, -4.588, 21.529], [-4.24, -4.423, 21.813], [1.986, -6.507, 21.763], [2.387, -9.029, 21.85], [-3.849, -6.968, 21.784], [-1.349, -3.255, 21.882], [-3.447, -9.498, 21.842], [-0.195, -9.329, 22.185], [-6.416, -7.295, 22.128], [0.234, -4.967, 23.134], [-5.993, -2.909, 23.106], [-4.456, -11.458, 23.45], [-2.355, -5.245, 23.397], [-4.02, -7.08, 24.386], [2.213, -9.158, 24.468], [-7.005, -4.873, 24.686], [-0.764, -6.929, 24.724], [-0.351, -9.462, 24.77], [-6.61, -7.418, 24.734], [-4.145, -3.69, 24.837], [2.089, -5.779, 24.809], [-2.933, -9.802, 25.024], [-0.891, -3.529, 25.09]]}}, {"contact_face": "(001)", "contact_strains_percent": [-3.4, -3.5], "area_angstrom2": 69.0, "formula": "As30Ga16In18Ni26Sn36", "electron_barrier_eV": 0.08, "hole_barrier_eV": 0.44, "interface_energy_J_per_m2": 1.03, "rough_electron_barriers_at_the_semiconductors_upper_and_lower_faces_from_the_field_in_its_middle_eV": [0.03, 0.14], "k_mesh": [4, 4, 1], "largest_force_eV_per_angstrom": 0.041, "relaxation_settled": true, "thickest_mixed_layer_angstrom": 0.0, "contact_atoms": 62, "contact_atoms_over_3.6_angstrom_from_the_semiconductors": 46, "structure_from_the_learned_potential": {"lattice_angstrom": [[8.308, 0.0, 0.0], [0.0, 8.308, 0.0], [-2.019, 0.564, 40.305]], "species": ["Sn", "Sn", "Sn", "Ni", "Ni", "Ni", "Sn", "Sn", "Sn", "Ni", "Sn", "Sn", "Ni", "Ni", "Sn", "As", "In", "In", "As", "Ga", "Ga", "Ga", "Ga", "As", "As", "As", "As", "In", "In", "In", "In", "As", "As", "As", "As", "Ga", "Ga", "Ga", "Ga", "As", "As", "As", "As", "In", "In", "In", "In", "As", "As", "As", "As", "Ga", "Ga", "Ga", "Ga", "As", "As", "As", "As", "In", "In", "In", "In", "As", "As", "As", "As", "Ga", "Ga", "Ga", "Ga", "As", "As", "As", "As", "In", "In", "In", "In", "Ni", "Sn", "Sn", "Sn", "Ni", "Sn", "Sn", "Sn", "Ni", "Ni", "Ni", "Sn", "Sn", "Sn", "Sn", "Sn", "Sn", "Ni", "Ni", "Ni", "Ni", "Ni", "Ni", "Sn", "Sn", "Sn", "Sn", "Sn", "Sn", "Ni", "Ni", "Ni", "Sn", "Sn", "Sn", "Sn", "Sn", "Sn", "Ni", "Ni", "Ni", "Ni", "Ni", "Ni", "Sn", "Sn", "Sn"], "cartesian_positions_angstrom": [[4.862, 6.254, -13.644], [-0.836, 3.633, -13.601], [1.985, 0.75, -13.471], [3.168, 4.7, -12.577], [5.888, 1.917, -12.649], [0.331, 7.345, -12.536], [4.407, 0.237, -11.573], [1.492, 3.215, -11.644], [-1.185, 5.885, -10.975], [4.579, 6.069, -11.102], [4.855, 3.522, -10.875], [-0.735, 0.755, -11.087], [1.999, 0.847, -10.81], [-0.926, 3.296, -11.059], [2.047, 6.494, -10.843], [3.433, 1.933, -9.031], [0.375, 2.176, -8.823], [4.371, 6.208, -8.633], [0.216, 6.202, -8.652], [0.079, -0.034, -7.338], [8.242, 4.241, -7.246], [4.171, 0.17, -7.328], [3.923, 3.929, -7.377], [6.284, 8.347, -5.981], [6.109, 4.116, -5.999], [2.124, 0.01, -5.926], [1.989, 4.144, -5.875], [6.231, 6.231, -4.323], [6.231, 2.077, -4.323], [2.077, 6.231, -4.323], [2.077, 2.077, -4.323], [0.0, 6.231, -2.726], [8.308, 2.077, -2.726], [4.154, 6.231, -2.726], [4.154, 2.077, -2.726], [0.0, 0.0, -1.363], [8.308, 4.154, -1.363], [4.154, 0.0, -1.363], [4.154, 4.154, -1.363], [6.231, 8.308, 0.0], [6.231, 4.154, 0.0], [2.077, 0.0, 0.0], [2.077, 4.154, 0.0], [6.231, 6.231, 1.597], [6.231, 2.077, 1.597], [2.077, 6.231, 1.597], [2.077, 2.077, 1.597], [0.0, 6.231, 3.195], [8.308, 2.077, 3.195], [4.154, 6.231, 3.195], [4.154, 2.077, 3.195], [0.0, 0.0, 4.557], [8.308, 4.154, 4.557], [4.154, 0.0, 4.557], [4.154, 4.154, 4.557], [6.236, 8.286, 5.926], [6.239, 4.143, 5.932], [2.072, 0.009, 5.92], [2.071, 4.157, 5.932], [6.22, 2.054, 7.511], [2.056, 6.248, 7.511], [2.072, 2.078, 7.529], [6.254, 6.216, 7.538], [4.142, 6.222, 9.086], [4.154, 2.065, 9.119], [8.292, 2.052, 9.128], [0.017, 6.244, 9.174], [4.177, 8.276, 10.45], [4.13, 4.165, 10.454], [8.306, 4.121, 10.481], [0.034, 0.023, 10.558], [6.212, 4.29, 11.817], [2.068, 3.934, 11.857], [2.164, 8.233, 11.904], [6.212, 0.087, 11.914], [5.649, 2.247, 13.309], [1.975, 6.039, 13.372], [5.916, 6.336, 13.491], [2.649, 1.938, 13.608], [4.298, 2.727, 15.576], [4.083, 5.406, 15.584], [1.368, 0.055, 15.758], [6.955, 2.673, 15.796], [1.56, 5.835, 15.831], [7.389, 5.895, 16.067], [1.781, 3.316, 16.255], [4.692, 0.328, 16.324], [5.771, 4.386, 17.272], [3.066, 7.132, 17.362], [0.28, 1.645, 17.403], [6.974, 8.24, 18.17], [4.152, 2.737, 18.228], [1.395, 5.562, 18.365], [7.433, 3.298, 18.93], [1.954, 0.506, 18.925], [4.701, 6.023, 18.922], [4.531, 0.306, 19.078], [7.246, 5.854, 19.053], [1.734, 3.093, 19.072], [0.575, 4.712, 20.753], [3.348, 1.927, 20.755], [6.124, 7.46, 20.753], [5.937, 1.732, 20.865], [0.384, 7.301, 20.884], [3.166, 4.508, 20.886], [3.674, 7.792, 21.522], [6.445, 5.016, 21.526], [0.908, 2.269, 21.532], [2.058, 6.199, 22.489], [4.85, 3.401, 22.493], [7.618, 0.672, 22.51], [0.468, 4.592, 23.475], [3.234, 1.816, 23.474], [6.016, 7.361, 23.435], [6.517, 2.324, 24.144], [0.972, 7.869, 24.143], [3.737, 5.088, 24.081], [3.546, 7.686, 24.211], [6.341, 4.895, 24.22], [0.797, 2.155, 24.264], [7.932, 3.759, 25.942], [2.405, 0.986, 25.937], [5.229, 6.566, 25.776], [5.006, 0.787, 26.1], [7.767, 6.344, 26.12], [2.194, 3.573, 26.092]]}, "structure_relaxed_in_r2scan": {"lattice_angstrom": [[8.308, 0.0, 0.0], [0.0, 8.308, 0.0], [-2.035, 0.54, 40.288]], "species": ["Sn", "Sn", "Sn", "Ni", "Ni", "Ni", "Sn", "Sn", "Sn", "Ni", "Sn", "Sn", "Ni", "Ni", "Sn", "As", "In", "In", "As", "Ga", "Ga", "Ga", "Ga", "As", "As", "As", "As", "In", "In", "In", "In", "As", "As", "As", "As", "Ga", "Ga", "Ga", "Ga", "As", "As", "As", "As", "In", "In", "In", "In", "As", "As", "As", "As", "Ga", "Ga", "Ga", "Ga", "As", "As", "As", "As", "In", "In", "In", "In", "As", "As", "As", "As", "Ga", "Ga", "Ga", "Ga", "As", "As", "As", "As", "In", "In", "In", "In", "Ni", "Sn", "Sn", "Sn", "Ni", "Sn", "Sn", "Sn", "Ni", "Ni", "Ni", "Sn", "Sn", "Sn", "Sn", "Sn", "Sn", "Ni", "Ni", "Ni", "Ni", "Ni", "Ni", "Sn", "Sn", "Sn", "Sn", "Sn", "Sn", "Ni", "Ni", "Ni", "Sn", "Sn", "Sn", "Sn", "Sn", "Sn", "Ni", "Ni", "Ni", "Ni", "Ni", "Ni", "Sn", "Sn", "Sn"], "cartesian_positions_angstrom": [[4.881, 6.271, -13.621], [-0.838, 3.646, -13.589], [1.975, 0.752, -13.469], [3.153, 4.72, -12.57], [5.9, 1.92, -12.633], [0.302, 7.321, -12.548], [4.4, 0.253, -11.556], [1.483, 3.214, -11.655], [-1.204, 5.864, -10.98], [4.566, 6.08, -11.117], [4.818, 3.525, -10.868], [-0.726, 0.739, -11.064], [1.998, 0.853, -10.826], [-0.942, 3.29, -11.06], [2.032, 6.504, -10.837], [3.406, 1.936, -9.016], [0.481, 2.154, -8.836], [4.355, 6.201, -8.676], [0.232, 6.172, -8.686], [0.057, -0.062, -7.371], [8.264, 4.193, -7.279], [4.154, 0.138, -7.34], [3.945, 3.945, -7.361], [6.266, 8.341, -5.984], [6.127, 4.117, -5.988], [2.109, 0.011, -5.92], [1.996, 4.149, -5.858], [6.231, 6.231, -4.323], [6.231, 2.077, -4.323], [2.077, 6.231, -4.323], [2.077, 2.077, -4.323], [0.0, 6.231, -2.726], [8.308, 2.077, -2.726], [4.154, 6.231, -2.726], [4.154, 2.077, -2.726], [0.0, 0.0, -1.363], [8.308, 4.154, -1.363], [4.154, 0.0, -1.363], [4.154, 4.154, -1.363], [6.231, 8.308, 0.0], [6.231, 4.154, 0.0], [2.077, 0.0, 0.0], [2.077, 4.154, 0.0], [6.231, 6.231, 1.597], [6.231, 2.077, 1.597], [2.077, 6.231, 1.597], [2.077, 2.077, 1.597], [0.0, 6.231, 3.195], [8.308, 2.077, 3.195], [4.154, 6.231, 3.195], [4.154, 2.077, 3.195], [0.0, 0.0, 4.557], [8.308, 4.154, 4.557], [4.154, 0.0, 4.557], [4.154, 4.154, 4.557], [6.236, 8.286, 5.923], [6.24, 4.148, 5.928], [2.074, 0.016, 5.92], [2.072, 4.156, 5.933], [6.232, 2.057, 7.511], [2.059, 6.251, 7.511], [2.085, 2.08, 7.541], [6.262, 6.218, 7.54], [4.149, 6.226, 9.078], [4.175, 2.073, 9.126], [8.298, 2.061, 9.129], [0.023, 6.255, 9.175], [4.194, 8.275, 10.455], [4.139, 4.179, 10.468], [8.314, 4.133, 10.49], [0.04, 0.033, 10.567], [6.228, 4.315, 11.819], [2.069, 3.955, 11.851], [2.174, 8.271, 11.893], [6.225, 0.085, 11.919], [5.673, 2.262, 13.327], [1.998, 6.072, 13.37], [5.871, 6.34, 13.525], [2.7, 1.966, 13.6], [4.268, 2.754, 15.581], [4.068, 5.393, 15.572], [1.369, 0.044, 15.761], [6.974, 2.671, 15.801], [1.546, 5.823, 15.821], [7.382, 5.93, 16.169], [1.78, 3.318, 16.3], [4.66, 0.351, 16.329], [5.754, 4.363, 17.277], [3.069, 7.103, 17.358], [0.278, 1.637, 17.425], [6.941, 8.249, 18.171], [4.145, 2.711, 18.237], [1.384, 5.551, 18.36], [7.413, 3.29, 18.92], [1.949, 0.479, 18.911], [4.701, 6.015, 18.916], [4.51, 0.285, 19.106], [7.244, 5.844, 19.06], [1.714, 3.074, 19.07], [0.58, 4.719, 20.753], [3.361, 1.947, 20.754], [6.127, 7.467, 20.77], [5.948, 1.731, 20.857], [0.391, 7.306, 20.869], [3.167, 4.519, 20.871], [3.665, 7.787, 21.509], [6.441, 5.02, 21.517], [0.906, 2.272, 21.517], [2.05, 6.19, 22.49], [4.836, 3.396, 22.493], [7.62, 0.66, 22.507], [0.45, 4.573, 23.477], [3.214, 1.8, 23.487], [6.007, 7.344, 23.445], [6.496, 2.298, 24.159], [0.956, 7.84, 24.167], [3.705, 5.06, 24.098], [3.52, 7.658, 24.213], [6.301, 4.864, 24.212], [0.77, 2.115, 24.285], [7.932, 3.761, 25.929], [2.407, 0.985, 25.963], [5.22, 6.556, 25.767], [4.996, 0.782, 26.095], [7.757, 6.33, 26.106], [2.188, 3.569, 26.1]]}}], "notes_on_the_results": {"notes": ["at electron barriers under 0.17 eV the Fermi level is inside r²SCAN's own conduction band, whose electrons may hold the barrier up", "in 1 of its 4 cells the two crystals have mixed, so the interface isn't abrupt: the barrier there is that of the mixed layer found, and not of the contact's own crystal and face, and the interface energy includes the heat of that reaction, as far as this thin cell and short search let it go", "the search could add or remove atoms at the chemical potentials given, as if from a reservoir, and the interface energy includes what that gained; had the two crystals been their only source, with pure elements left over or the alloy's proportions shifted, the same cells would give 1.09 J/m², or less if those elements reacted in turn", "along (001) this ordered alloy is a stack of pure planes, and the search tried only three of each face's four endings, so which parent compound's layer meets the contact, and a surplus of up to a plane, may come from that limit or from only a slight preference", "the calculated gap is 0.2 to 0.4 eV narrower than the measured one"]}, "run_times": ["structure search with the learned potential PET-MAD, 4 runs (126 to 175 atoms): 708 to 955 s each on 16 vCPUs (AMD EPYC).", "r²SCAN relaxation in our DFT code (175 atoms): 181 s on 60 vCPUs (Intel Xeon).", "r²SCAN single point in our DFT code (175 atoms): 512 s on 60 vCPUs (AMD EPYC).", "r²SCAN relaxation in our DFT code, 3 runs (126 to 152 atoms): 168 to 211 s each on 16 vCPUs (AMD EPYC).", "r²SCAN single point in our DFT code, 2 runs (140 to 152 atoms): 238 to 246 s each on 60 vCPUs (Intel Xeon).", "r²SCAN single point in our DFT code (126 atoms): 292 s on 16 vCPUs (AMD EPYC)."]}